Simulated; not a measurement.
{"formula": "PaHTe2", "space_group": "R3m", "property": "electric field gradients and quadrupole couplings", "method": {"name": "r²SCAN+rVV10", "program": "dft", "known_error": "In our tests on 74 crystals, 83 quadrupole couplings of various elements lay typically 10% from the measured ones, and within 25% four times in five, though small ones can be far off."}, "notes": ["The gradients are for atoms at rest. Vzz is the tensor's principal value of largest size. A coupling is the size of eQVzz/h, for the isotope's tabulated quadrupole moment Q (Stone, IAEA, INDC(NDS)-0833, 2021). A site's number counts its element's sites in the structure's order. The gradients are calculated with harder PAW data than usual, which can change the gradients at elements other than Pa by about a tenth.", "Spin–orbit coupling is left out, which can move the gradients at and beside Pa and Te. In our tests it moved some heavy elements' by next to nothing, and Bi's in Bi₂Se₃ by over half.", "Our tests had no ²H.", "The remaining notes are on the crystal's structure and ground state.", "Few compounds of Pa have been made, so a missing competing phase is likelier than usual.", "Without spin–orbit coupling, a narrow gap in r²SCAN+rVV10 of a compound of Sb, Te, Hg or Tl can be too wide as well as too narrow.", "With spin–orbit coupling a gap in r²SCAN+rVV10 is usually too narrow, so it needn't be nearer the real one than the gap without."], "values": {"sites": {"Pa": {"Vzz_1e21_V_per_m2": 10.6, "asymmetry": 0.0, "Vzz_axis": "along c"}, "H": {"Vzz_1e21_V_per_m2": -0.48, "asymmetry": 0.0, "isotope": "2H", "quadrupole_coupling_size_MHz": 0.033, "highest_NQR_line_MHz": 0.025}, "Te1": {"Vzz_1e21_V_per_m2": 2.19, "asymmetry": 0.0}, "Te2": {"Vzz_1e21_V_per_m2": 2.09, "asymmetry": 0.0}}}, "structure": {"cell": {"a": 4.005, "c": 21.947}, "sites": [["Pa", "3a", 0, 0, 0], ["H", "3a", 0, 0, 0.3332], ["Te", "3a", 0, 0, 0.5751], ["Te", "3a", 0, 0, 0.758]], "relaxed_in": "r²SCAN+rVV10", "starting_structure": "a calculated one from the Alexandria database"}, "ground_state": {"method": "r²SCAN+rVV10", "program": "dft", "energy_above_hull_meV_per_atom": 0, "magnetic_order": "none"}, "run_times": {"this_property": ["r²SCAN+rVV10 single point with electric field gradients (4 atoms, 400 k-points, 800 eV cutoff): 1.7 min on 4 vCPUs (Intel Xeon)."]}}